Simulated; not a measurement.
{"step": "CH2NH* → CH2* + NH*", "face": "Al₃Ta(110)", "about": "Part of a network of reactions for the thermal atomic layer deposition of Al3Ta on itself. The slab was cut from the crystal at rev-vdW-DF2's lattice (a = 3.846, c = 8.550 Å), and is 8.1 Å thick, with its lowest 57% of atoms held and Al outermost. In rev-vdW-DF2 it had the lowest surface energy of 23 endings of 9 low-index faces that aren't polar, each in its smallest cell, at chemical potentials midway between those of the film's equilibria with its two neighbouring solids. In rev-vdW-DF2's tests of this slab with Cl, CO and an adatom, a finer k-mesh than the energies' moved an energy of adsorption by up to 0.01 eV (0.7%), a wider cell (where the site was the same) by 0.01 eV (0.6%), and more held layers by 0.04 eV (2.3%), where the percentages are of those energies' mean size.", "method": "Plane-wave PAW DFT in our DFT code. rev-vdW-DF2 made the structures and vibrations, from starts that learned potentials proposed, and r²SCAN+rVV10, optB88-vdW and RPBE are single points on those structures. optB88-vdW is close kin to rev-vdW-DF2, so their agreement shows little, and RPBE has no dispersion, so it binds large fragments too weakly. A star marks what is adsorbed. Each fragment is alone in its cell on a clean face, where a film that grows is crowded and rough. Energies are electronic, with no zero-point energy unless they say so. The slab is Al66Ta18, with its lowest 48 atoms held, in a cell of 1.40 nm² by 25 Å, with a dipole correction. Its k-mesh is 2×2 shifted for structures and 3×3 for energies, which are extrapolated from a Gaussian smearing of 0.2 eV. Each energy had a search for lower electronic states. rev-vdW-DF2's also tested for a magnet, and the other methods have spin only where it found one. Wavenumbers are with the slab held still, so by the reduced mass the stretch of a bond to one of its atoms is too low, by up to about half where that atom is much the lighter. Reactants and products are each at their lowest found, and apart, from runs that aren't among those timed here. Free molecules and solids were relaxed in rev-vdW-DF2 too, in cells and meshes of their own, and each method has one cutoff for them and the slab. Atoms count as bonded within 1.22 times the sum of their covalent radii plus 0.1 Å, and hollows of different stacking aren't told apart.", "search": "The learned potential PET-MAD began 18 scans and 40 guesses with the bonds half made, and refined the lowest, which it also tried at 24 other places. Another learned potential climbed from 32 copies of the lowest tops. DFT tried 1 of the lowest paths, and a lower one may exist. Moves between sites and conformers are taken to be faster than the step. One calculator jumped between all these structures, which is the likely cause of any warning on its trajectory's energy.", "known_errors": ["Against 15 barriers of small molecules on Ru, Rh, Ir and NiAl, derived from measurements (three are those of functionals that match molecular beams, one of them RPBE), the mean absolute error was 0.41 eV (46% of the mean size) in rev-vdW-DF2, 0.50 (55%) in r²SCAN+rVV10, 0.35 (39%) in optB88-vdW and 0.16 (18%) in RPBE. On average rev-vdW-DF2 put the 7 from the gas 0.56 eV (77%) too low, the 5 splittings on the surface 0.29 eV (31%) too low and the 3 recombinations 0.28 eV (22%) too high. In rev-vdW-DF2, 29 differences between them of over 0.2 eV (0.87 on average) were 58% off, and 86% had the right sign. So rev-vdW-DF2 missed our pass mark (0.2 eV and 25%, with differences under 50% off and 85% right in sign). RPBE met it. Trends between faces are barely tested. No measured case had a halogen, a precursor or a large ligand, or was on Mo or a silicide.", "A random 162 steps were searched again on PET-MAD alone, about three times as hard and from another seed. In rev-vdW-DF2 its top was over 0.1 eV lower (about 14% of a typical barrier) in 24, and that much higher in 11. Only 10 of the lower ones were converged saddles that lead to the products, and those were at most 0.5 eV lower.", "As a test of the program alone, VASP made r²SCAN+rVV10 single points on the same structures for 1099 steps of smaller fragments without spin. Its barriers differed from our DFT code's by a mean 0.004 eV (0.6% of their mean size), and by at most 0.03."], "outcome": "The top is a saddle that was converged on DFT's forces, with a negative curvature along its mode. DFT relaxations from its two sides gave the structures before and after it. Those could stop at 0.05 eV/Å, so either may be a shelf and no true minimum.", "top_above_the_reactants_eV": {"rev-vdW-DF2": 0.88, "r²SCAN+rVV10": 0.94, "optB88-vdW": 0.85, "RPBE": 0.88, "range": "0.09 eV, 10% of their mean size (0.09 eV without RPBE)"}, "top_above_the_free_molecule_eV": {"rev-vdW-DF2": -0.69, "r²SCAN+rVV10": -0.74, "optB88-vdW": -0.73, "RPBE": 0.07, "range": "0.81 eV, 145% of their mean size (0.05 eV without RPBE)", "signs": "differ, but only by RPBE's"}, "reaction_energy_eV": {"rev-vdW-DF2": -0.89, "r²SCAN+rVV10": -0.95, "optB88-vdW": -1.02, "RPBE": -0.92, "range": "0.13 eV, 14% of their mean size (0.13 eV without RPBE)", "signs": "agree"}, "rates": {"about": "By transition-state theory, at kT/h over the highest in free energy of the top and the two sides, with no tunnelling, diffusion or count of equivalent paths. Where two fragments meet, a constant is per site, and is to be multiplied by both coverages. The adsorbate's atoms vibrate harmonically on a rigid slab, with imaginary modes and those under 50 cm⁻¹ raised to that, which understates the entropy of what is loosely bound.", "°C": [200, 300, 400], "forward": {"rev-vdW-DF2_zero_point_change_to_the_top_eV": -0.11, "rev-vdW-DF2_prefactor_over_the_top_at_300_°C_per_s": "1.9e+13", "log10_rate_constant_per_s": {"rev-vdW-DF2": [4.9, 6.5, 7.6], "r²SCAN+rVV10": [4.4, 6.0, 7.2], "optB88-vdW": [5.3, 6.8, 7.8], "RPBE": [5.0, 6.5, 7.6], "range": [0.9, 0.8, 0.6], "range_without_RPBE": [0.9, 0.8, 0.6]}}, "backward": {"rev-vdW-DF2_zero_point_change_to_the_top_eV": -0.02, "rev-vdW-DF2_prefactor_over_the_top_at_300_°C_per_s": "1.1e+13", "log10_rate_constant_per_s": {"rev-vdW-DF2": [-5.7, -2.4, 0.0], "r²SCAN+rVV10": [-6.8, -3.3, -0.9], "optB88-vdW": [-6.6, -3.1, -0.7], "RPBE": [-6.0, -2.6, -0.3], "range": [1.1, 0.9, 0.9], "range_without_RPBE": [1.1, 0.9, 0.9]}}, "from_the_gas": {"about": "Of an ideal gas that is trapped at every collision, and then either leaves or takes this step, on 15 sites a nm².", "collisions_per_site_and_s_at_10_Pa": [15000.0, 14000.0, 13000.0], "log10_chance_per_collision": {"rev-vdW-DF2": [0.0, 0.0, 0.0], "r²SCAN+rVV10": [0.0, 0.0, 0.0], "optB88-vdW": [0.0, 0.0, 0.0], "RPBE": [-5.0, -4.9, -4.7], "range": [5.0, 4.9, 4.7], "range_without_RPBE": [0.0, 0.0, 0.0]}}}, "in_rev-vdW-DF2": {"apart": {"CH2NH*": "C to 1 Ta; N to 2 Al", "CH2*": "C to 2 Al", "NH*": "N to 2 Al and 1 Ta"}, "along_the_path": {"before": {"eV_against_the_top_on_the_structures_mesh": -0.87, "parting_C1–N4_Å": 1.51, "bonded": "C to 1 Ta; N to 2 Al"}, "top": {"eV_against_the_top_on_the_structures_mesh": 0.0, "parting_C1–N4_Å": 2.2, "bonded": "C to 1 Ta; N to 2 Al"}, "after": {"eV_against_the_top_on_the_structures_mesh": -0.87, "parting_C1–N4_Å": 3.81, "bonded": "C to 2 Al and 1 Ta; N to 3 Al"}}, "at_the_top": {"bonds_to_the_slab_Å": {"C1–Ta(s)": [2.21], "N4–Al(s)": [1.87, 1.87]}, "own_bonds_Å": {"C1–H2": 1.1, "C1–H3": 1.1, "N4–H5": 1.03}, "bader_charge_e": -1.89, "bader_charges_e": {"C1": -0.51, "H2": 0.0, "H3": 0.0, "N4": -1.73, "H5": 0.34}, "work_function_eV": {"clean": 4.01, "with_it": 3.9}, "d_band_centre_of_the_bonded_atoms_when_clean_eV": 0.47, "largest_move_of_a_slab_atom_Å": 0.16, "wavenumbers_cm-1": "383i 137 163 465 508 527 627 648 772 844 959 1364 2920 2970 3341", "structure_Å": "C1 0.00 0.00 1.00; H2 -0.88 0.13 1.65; H3 0.89 0.12 1.65; N4 -0.01 -2.17 1.33; H5 -0.01 -2.71 2.21; Ta(s) -0.01 0.08 -1.21; Al(s) 1.41 -2.17 0.12; Al(s) -1.44 -2.18 0.12"}}, "notes": ["No barrier was sought between the gas and its adsorbed state."], "run_times": ["a search for a fragment's poses with the learned potential PET-MAD (89 atoms): 145 s on 16 vCPUs (AMD EPYC).", "a search for a step's saddles with the learned potential PET-MAD (89 atoms): 874 s on 16 vCPUs (AMD EPYC).", "rev-vdW-DF2 search for a saddle and its ends in our DFT code, with the learned potential PET-MAD choosing the steps (89 atoms): 370 s on 16 vCPUs (AMD EPYC).", "rev-vdW-DF2 relaxation of a slab in our DFT code (84 atoms): 35 s on 16 vCPUs (AMD EPYC).", "rev-vdW-DF2 single point on a slab in our DFT code, with a search for lower electronic states, 3 runs (84 to 89 atoms): 18 to 245 s each on 16 vCPUs (AMD EPYC).", "r²SCAN+rVV10 single point on a slab in our DFT code, with a search for lower electronic states, 2 runs (84 to 89 atoms): 117 to 126 s each on 16 vCPUs (AMD EPYC).", "optB88-vdW single point on a slab in our DFT code, with a search for lower electronic states, 2 runs (84 to 89 atoms): 29 to 51 s each on 16 vCPUs (AMD EPYC).", "RPBE single point on a slab in our DFT code, with a search for lower electronic states, 2 runs (84 to 89 atoms): 28 to 78 s each on 16 vCPUs (AMD EPYC).", "searches for saddles and their ends with a learned potential, and not DFT (89 atoms): 6 s on one shared H100.", "rev-vdW-DF2 force constants of an adsorbate by finite differences in our DFT code (89 atoms): 946 s on 16 vCPUs (AMD EPYC)."]}